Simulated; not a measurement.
{"formula": "RbCuPu2S4", "space_group": "Cmcm", "property": "effective masses", "method": {"name": "r²SCAN without spin–orbit coupling or phonons, as the bare bands' conductivity masses, averaged over each edge's carriers at 300 K", "program": "The DFT code and BoltzTraP2 26.3.1", "known_error": "We have no test on magnets or on bands as narrow as its electrons', whose masses depend strongly on the functional, and whose real carriers often hop as small polarons."}, "notes": ["A carrier's mass is the harmonic mean over directions.", "The distance to the next band is the least at one k-point, among the states within 0.1 eV of the edge.", "The moments are held in their order, which a real crystal may have lost at 300 K. Another order, even of nearly the same energy, can halve or double a heavy mass.", "Values are capped at 50 mₑ. A heavier mass is only rough, and the interpolation's noise can make it far too light.", "In reality an actinide's 5f bands are much changed by spin–orbit coupling and by correlation, which are left out, so the figures for any edge that is made of them are only a rough guide.", "The remaining notes are on the crystal's structure and ground state.", "A partly filled 5f shell has several states in r²SCAN, and a calculation can end in one that is up to 0.1 eV per atom above the lowest, with another gap and another ranking of the magnetic orders.", "r²SCAN puts the filled 5f levels of plutonium too high and the empty ones too low, so the real gap may be much wider than r²SCAN's.", "r²SCAN can choose the wrong magnetic order, or give one to a crystal that really has none."], "caution": "Some of these results are doubtful; see the notes after them.", "structure": {"cell": {"a": 4.04, "b": 14.091, "c": 13.829}, "sites": [["Rb", "4c", 0, 0.1067, 0.25], ["Cu", "4c", 0, 0.8349, 0.25], ["Pu", "8f", 0, 0.3673, 0.0593], ["S", "4a", 0, 0, 0], ["S", "4c", 0, 0.424, 0.25], ["S", "8f", 0, 0.2574, 0.6113]], "relaxed_in": "r²SCAN", "starting_structure": "a calculated one from the Alexandria database"}, "values": {"electron_mass_mₑ": 3.8, "electron_masses_by_direction_mₑ": {"along a": 1.5, "along c": 16, "along b": 20}, "electron_density_of_states_mass_mₑ": 4.5, "effective_density_of_conduction_states_at_300_K_per_cm3": 2.4e+20, "distance_to_the_next_conduction_band_of_its_spin_eV": 0.0, "hole_mass_mₑ": 2.9, "hole_masses_by_direction_mₑ": {"along a": 1.9, "along c": 2.0, "along b": "over 50"}, "hole_density_of_states_mass_mₑ": 2.8, "effective_density_of_valence_states_at_300_K_per_cm3": 1.2e+20, "distance_to_the_next_valence_band_of_its_spin_eV": 0.0}, "ground_state": {"method": "r²SCAN", "program": "dft", "energy_above_hull_meV_per_atom": 0, "magnetic_order": "antiferromagnetic"}, "notes_on_the_results": {"notes": ["Holes: 1.91 mₑ along a, 2.04 along c and 79 along b, with a harmonic mean of 2.92. Their density-of-states mass, with all bands and valleys, is 2.77 mₑ. At the edge's own wavevector, the next band of its spin lies 0.14 eV lower. Among the states within 0.1 eV of the edge, that vertical distance falls to zero.", "The gap of these bands, 0.49 eV, is well under HSE06's, 1.52, so their edges may be other states than the real ones, or have other shapes.", "The magnetic cell is twice as large as the crystal's primitive cell. That folds the bands, so the next band can be the same one, brought from another wavevector.", "The remaining notes are on the crystal's structure and ground state.", "The ground state's moments on plutonium are the spins alone, without the orbital moments that spin–orbit coupling brings. The real moments on plutonium, and their order, may be quite different, or they may vanish.", "The ground state's band edges weren't searched for again with spin–orbit coupling, so its gap with that may be too wide."]}, "run_times": {"this_property": ["r²SCAN single point with band energies, 8 runs (32 atoms, 48 k-points, spin-polarised): from 2.7 min (bands at 24 k-points) to 9.7 min (bands at 160 k-points) on 16 vCPUs (Intel Xeon), summing to 54 min.", "BoltzTraP2, band interpolation and Boltzmann transport (32 atoms, 40 bands, 236 irreducible k-points): 6 s on 4 vCPUs (AMD EPYC).", "Together these used 14 vCPU-hours."]}}